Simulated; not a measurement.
{"formula": "Bi2O2Se", "space_group": "I4/mmm", "property": "relaxed structure and ground state", "method": {"name": "BEEF-vdW", "program": "VASP 6.6.1", "in_general": "The crystal is relaxed with density functional theory in VASP, a plane-wave PAW code, using BEEF-vdW, a nonlocal van der Waals functional that was trained on molecules, solids and surfaces, with spin. DFT starts from a learned potential's guess (PET-MAD or PET-OMat) where that lies near the starting structure, and from the starting structure too where the guess goes far. A few collinear magnetic orders are tried wherever a moment survives, and the relaxation keeps the starting symmetry unless such an order lowers it. All this is at 0 K, for perfectly ordered crystals, without zero-point energy, spin–orbit coupling or a Hubbard U. VASP gives the energies, forces and stresses, and our own optimiser moves the atoms and the cell, with the stress corrected for the finite cutoff.", "caveats": ["Spin–orbit coupling, which is left out, may narrow or close this gap. In our tests on 266 insulators with bismuth, pooled over methods from PBE and r²SCAN to hybrids and G₀W₀, it took 0.45 eV off the gap in the median, and up to 1.7."]}, "structure": {"cell": {"a": 3.954, "c": 12.522}, "sites": [["Bi", "4e", 0, 0, 0.352], ["O", "4d", 0, 0.5, 0.25], ["Se", "2a", 0, 0, 0]], "relaxed_in": "BEEF-vdW", "starting_structure": "a calculated one from the Materials Project", "before_relaxation": {"space_group": "I4/mmm", "cell": {"a": 3.891, "c": 12.249}, "sites": [["Bi", "4e", 0, 0, 0.3527], ["O", "4d", 0, 0.5, 0.25], ["Se", "2a", 0, 0, 0]]}}, "values": {"volume_Å3_per_atom": 19.57, "density_g_per_cm3": 8.97, "formation_energy_eV_per_atom": -0.973, "band_gap_eV": 0.41, "least_direct_gap_eV": 1.28, "magnetic_order": "none"}, "notes_on_the_results": {"notes": ["Relaxed Bi₂O₂Se: space group I4/mmm, 5 atoms in the primitive cell, 19.57 Å³ per atom, 8.97 g/cm³", "Neighbours: Bi has 4 O at 2.35 Å and 4 Se at 3.35 Å. O has 4 Bi at 2.35 Å. Se has 8 Bi at 3.35 Å. The shortest Bi–Bi distance is 3.71 Å.", "Formation energy: −0.973 eV per atom, from rhombohedral Bi (space group R-3m), O₂ molecules and trigonal Se (space group P3_121).", "Magnetism: no moments survive from a start with parallel spins.", "Band gap (BEEF-vdW): 0.41 eV, indirect, from a point near k = (0.53, 0, 0) to Γ. The least direct gap is 1.28 eV, at Γ. Spin–orbit coupling, which is left out, may narrow or close this gap. In our tests on 266 insulators with bismuth, pooled over methods from PBE and r²SCAN to hybrids and G₀W₀, it took 0.45 eV off the gap in the median, and up to 1.7. Here k is in the reciprocal axes of the conventional cell."]}, "run_times": {"this_calculation": ["VASP, BEEF-vdW single point (5 atoms, 75 k-points, spin-polarised, light settings): 27 s on 16 vCPUs (Intel Xeon).", "The learned potential PET-OMat, finite-difference Hessian to precondition DFT's relaxation, 2 runs (5 atoms): 7 to 8 s each on 4 vCPUs (AMD EPYC).", "VASP, BEEF-vdW relaxation, 2 runs (5 atoms): 59 s (100 k-points, 4 steps) and 87 s (243 k-points, 3 steps) on 16 vCPUs (AMD EPYC).", "VASP, BEEF-vdW single point with band energies (5 atoms, 243 k-points, bands at 144 k-points): 47 s on 16 vCPUs (AMD EPYC).", "Together these used 60 vCPU-minutes."]}}